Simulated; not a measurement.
{"formula": "Rb4HoTm3Se8", "space_group": "R-3m", "property": "band gap", "method": {"name": "HSE06, without phonons or spin–orbit coupling", "program": "our DFT code", "known_error": "In our tests on six semiconductors with 4f electrons in the core, HSE06's gap was narrower than the measured one, mostly an edge of absorption, by 0.35 eV on average and by up to 0.6."}, "notes": ["Whether the gap is direct is left open, since the calculated cell is nearly 4 copies of a smaller one, whose bands it folds together.", "Real 4f levels can lie within the gap, and absorb light below it.", "The remaining notes are on the crystal's structure and ground state.", "Ho and Tm are calculated as trivalent, with their 4f electrons held in the core, so those moments and levels are left out. Their PAW files are pslibrary's, regenerated with an added f projector that was set by agreement with VASP.", "Tm's empty 4f level may really lie below the conduction band, and narrow the gap."], "structure": {"cell": {"a": 8.285, "c": 23.657}, "sites": [["Rb", "3a", 0, 0, 0], ["Rb", "9e", 0.5, 0, 0], ["Ho", "3b", 0, 0, 0.5], ["Tm", "9d", 0.5, 0, 0.5], ["Se", "6c", 0, 0, 0.2315], ["Se", "18h", 0.1657, 0.8343, 0.1015]], "relaxed_in": "r²SCAN+rVV10", "starting_structure": "a calculated one from the Alexandria database"}, "values": {"band_gap_eV": 2.74, "gap_type": null, "least_direct_gap_eV": null}, "ground_state": {"method": "r²SCAN+rVV10", "program": "our DFT code", "energy_above_hull_meV_per_atom": 0, "band_gap_eV": 2.27, "magnetic_order_without_4f_moments": "none"}, "run_times": {"this_property": ["Our DFT code, HSE06 single point with band energies (16 atoms, 25 k-points, bands at 2 k-points): 2.8 min on 16 vCPUs (Intel Xeon)."]}}